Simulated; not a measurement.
{"formula": "ScCm2NbO7", "space_group": "Imma", "property": "relaxed structure and formation energy", "method": {"name": "r²SCAN", "program": "dft", "known_error": "On compounds of Pa to Cm in our tests, with or without rVV10, it missed over 50 measured formation enthalpies by 0.07 to 0.08 eV per atom and 147 volumes by 2.2% on average."}, "notes": ["DFT took every step of the relaxation. No distortion of lower symmetry was looked for, except any that an order of spins or orbitals brings, so the crystal may be unstable against one.", "The values with spin–orbit coupling rest on a further run, with no atom moved and the spins started along c. All the others leave it out. With Pa to Cm we haven't tested the coupling's effect on the formation energy against measurement, and it can differ much between functionals and between programs.", "The hull is built from a list of measured and predicted phases of these elements, in the same method. Most of those were relaxed by a learned potential and then loosely by DFT, which in a few left the potential's cell as it was.", "In our tests the cohesive energies of 22 transition metals missed by 0.4 eV per atom on average, and a compound carries its elements' errors in proportion.", "In our tests the cohesive energies of Th to Cm missed by up to 1 eV per atom.", "The density takes Cm's mass number as 247.", "A label such as Cm1 counts that element's sites, in the structure's order.", "Our list of phases has no other structure of this formula, so none was compared.", "Nearly all the compounds of Cm from which the hull is built are copies of like elements' compounds, so a missing competing phase is likelier than usual.", "Curium has no stable isotope, so this crystal is radioactive.", "The gap in r²SCAN is typically 20 to 30% too narrow, by our tests.", "With spin–orbit coupling a gap in r²SCAN is usually too narrow, so it needn't be nearer the real one than the gap without.", "r²SCAN can choose the wrong magnetic order, or give one to a crystal that really has none."], "structure": {"cell": {"a": 7.392, "b": 7.51, "c": 10.52}, "sites": [["Sc", "4c", 0.25, 0.25, 0.25], ["Cm", "4a", 0, 0, 0], ["Cm", "4d", 0.25, 0.25, 0.75], ["Nb", "4b", 0, 0, 0.5], ["O", "4e", 0, 0.25, 0.1556], ["O", "4e", 0, 0.25, 0.5667], ["O", "4e", 0, 0.25, 0.8721], ["O", "16j", 0.1971, 0.0342, 0.3753]], "relaxed_in": "r²SCAN", "before_relaxation": {"source": "a guess, made by putting other elements into another crystal's structure, with its cell estimated from like compounds, by learned potentials and a fit to DFT's volumes", "space_group": "Imma", "cell": {"a": 7.391, "b": 7.492, "c": 10.545}, "sites": [["Sc", "4c", 0.25, 0.25, 0.25], ["Cm", "4a", 0, 0, 0], ["Cm", "4d", 0.25, 0.25, 0.75], ["Nb", "4b", 0, 0, 0.5], ["O", "4e", 0, 0.25, 0.1567], ["O", "4e", 0, 0.25, 0.5709], ["O", "4e", 0, 0.25, 0.8726], ["O", "16j", 0.1977, 0.0358, 0.3756]]}}, "values": {"formation_energy_eV_per_atom": -3.467, "energy_above_hull_meV_per_atom": 32, "cohesive_energy_eV_per_atom": 6.91, "band_gap_eV": 2.46, "gap_is_direct": false, "least_direct_gap_eV": 2.56, "density_g_per_cm3": 8.46, "volume_Å3_per_atom": 13.27, "magnetic_order": "antiferromagnetic", "kind_of_order_is_decided_in_this_method": true, "net_moment_μB_per_formula_unit": 0.0, "formation_energy_with_spin_orbit_eV_per_atom": -3.452, "band_gap_with_spin_orbit_eV": 2.12, "dimensions_of_bonding": 3, "is_polar": false, "nearest_neighbours_Å": {"Nb–O": 1.98, "Sc–O": 2.1, "Cm–O": 2.25}, "neighbours": {"Sc": "6 O (2 at 2.10 and 4 at 2.13 Å) [ScO₆ octahedron, angles 81 to 99°]", "Cm1": "8 O (2 at 2.31, 2 at 2.49 and 4 at 2.61 Å) [distorted CmO₈ cube]", "Cm2": "8 O (2 at 2.25, 4 at 2.54 and 2 at 2.67 Å, the nearest two 180° apart)", "Nb": "6 O (4 at 1.98 and 2 at 2.00 Å) [NbO₆ octahedron, angles 84 to 96°]", "O1": "2 Sc at 2.10 Å (123° apart) and 2 Cm at 2.49 Å", "O2": "2 Nb at 2.00 Å (139° apart) and 2 Cm at 2.67 Å", "O3": "4 Cm (2 at 2.25 and 2 at 2.31 Å)", "O4": "1 Nb at 1.98 Å, 1 Sc at 2.13 Å (Nb–O–Sc 130°) and 2 Cm at 2.54 and 2.61 Å"}, "shortest_distances_of_other_pairs_Å": {"Sc–Sc": 3.7, "Cm–Cm": 3.7, "Cm–Nb": 3.7, "Sc–Cm": 3.72, "Sc–Nb": 3.72, "Nb–Nb": 3.75}, "lowest_mixture_of_other_formulas": [{"formula": "CmNbO4", "space_group": "C2/c", "share_of_atoms": 0.545, "formation_energy_eV_per_atom": -3.325, "structure_is_by_analogy": true}, {"formula": "ScCmO3", "space_group": "Pnma", "share_of_atoms": 0.455, "formation_energy_eV_per_atom": -3.709, "structure_is_by_analogy": true}], "energy_above_that_mixture_meV_per_atom": 32}, "notes_on_the_results": {"notes": ["Through its 6 O, Sc shares edges with 6 Cm, and corners with 2 Sc (Sc–O–Sc 123°) and 4 Nb. Through its 8 O, Cm1 shares edges with 4 Sc, 6 Cm and 2 Nb. Through its 8 O, Cm2 shares edges with 2 Sc, 6 Cm and 4 Nb. Through its 6 O, Nb shares edges with 6 Cm, and corners with 4 Sc and 2 Nb (Nb–O–Nb 139°).", "The formation energy is relative to hcp Sc (ferromagnetic in r²SCAN, unlike the real metal; the moments lower that metal by about 40 meV per Sc atom), antiferromagnetic distorted double hcp Cm, bcc Nb and O₂ molecules.", "The relaxed crystal is itself among the listed phases, one built by analogy with a form of Nd₂ScNbO₇.", "The band gap is indirect, from a point near k = (0.4, 0.6, 0.2) to the zone-boundary point k = (0.5, 0, 0.5). The least direct gap lies at the zone-boundary point k = (0.5, 0, 0.5). Here k is in the reciprocal axes of the conventional cell."]}, "run_times": {"relaxation_and_ground_state": ["r²SCAN single point, 7 runs (22 atoms, spin-polarised): from 38 s to 83 s (both of those: 32 k-points, light settings) on 4 vCPUs (Intel Xeon), summing to 7.7 min.", "r²SCAN single point, 10 runs (spin-polarised): from 29 s (22 atoms, 3×3×3 k-mesh, light settings) to 89 s (22 atoms, 5×5×5 k-mesh) on 16 vCPUs (Intel Xeon), summing to 7.0 min.", "r²SCAN relaxation (22 atoms, 3×3×3 k-mesh, spin-polarised, 6 steps): 64 s on 16 vCPUs (Intel Xeon).", "r²SCAN single point with band energies, 4 runs (22 atoms, spin-polarised): from 28 s (3×3×3 k-mesh, bands at 16 k-points) to 1.7 min (5×5×5 k-mesh, bands at 134 k-points) on 16 vCPUs (Intel Xeon), summing to 5.0 min.", "r²SCAN+SOC single point with band energies, 2 runs (22 atoms, 3×3×3 k-mesh): 5.3 min (bands at 16 k-points) and 16 min (with a search for the band edges over many further k-points) on 16 vCPUs (Intel Xeon).", "Together these used 9.7 vCPU-hours."]}}